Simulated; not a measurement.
{"formula": "AlTe", "space_group": "P-6m2", "property": "relaxed structure and formation energy", "method": {"name": "r²SCAN+rVV10", "program": "dft", "known_error": "On layered crystals in our tests, it missed measured formation enthalpies by 0.08 eV per atom and volumes by 1.9% on average. Its competing phases and elements may have used any of our builds. Put on one zero, their energies agreed within 0.13 meV per atom in nine of ten, but about one magnetic run in fifty ended in another state."}, "notes": ["A learned potential took the relaxation's first steps, and DFT finished it. No distortion of lower symmetry was looked for, except any that an order of spins or orbitals brings, so the crystal may be unstable against one.", "The values with spin–orbit coupling rest on a further run, with no atom moved. All the others leave it out.", "The hull is built from a list of measured and predicted phases of these elements, in the same method. Most of those were relaxed by a learned potential and then loosely by DFT, which in a few left the potential's cell as it was.", "A label such as Al1 counts that element's sites, in the structure's order.", "The formation energy is relative to fcc Al and trigonal Te.", "Without spin–orbit coupling, a narrow gap in r²SCAN+rVV10 of a compound of Sb, Te, Hg or Tl can be too wide as well as too narrow."], "caution": "Some of these results are doubtful; see the notes after them.", "values": {"formation_energy_eV_per_atom": -0.44, "energy_above_hull_meV_per_atom": 2, "cohesive_energy_eV_per_atom": 3.56, "band_gap_eV": 1.16, "gap_is_direct": false, "least_direct_gap_eV": 2.19, "density_g_per_cm3": 4.1, "volume_Å3_per_atom": 31.29, "magnetic_order": "none", "formation_energy_with_spin_orbit_eV_per_atom": -0.431, "band_gap_with_spin_orbit_eV": 1.09, "least_direct_gap_with_spin_orbit_eV": 2.12, "dimensions_of_bonding": 2, "is_polar": false, "nearest_neighbours_Å": {"Al–Al": 2.56, "Al–Te": 2.68}, "neighbours": {"Al1": "1 Al at 2.56 Å and 3 Te at 2.68 Å [AlTe₃, with angles of 99°]", "Al2": "1 Al at 2.56 Å and 3 Te at 2.68 Å [AlTe₃, with angles of 99°]", "Te1": "3 Al at 2.68 Å", "Te2": "3 Al at 2.68 Å"}, "lowest_mixture_of_other_formulas": [{"formula": "Al7Te10", "space_group": "R32", "share_of_atoms": 0.85, "formation_energy_eV_per_atom": -0.52, "structure_is_from": "the Materials Project"}, {"formula": "Al", "share_of_atoms": 0.15}], "energy_above_that_mixture_meV_per_atom": 2}, "structure": {"cell": {"a": 4.082, "c": 17.347}, "sites": [["Al", "2g", 0, 0, 0.0739], ["Al", "2h", "1/3", "2/3", 0.4261], ["Te", "2g", 0, 0, 0.3532], ["Te", "2i", "2/3", "1/3", 0.1469]], "relaxed_in": "r²SCAN+rVV10", "before_relaxation": {"source": "a calculated one from the Alexandria database", "space_group": "P-6m2", "cell": {"a": 4.117, "c": 18.932}, "sites": [["Al", "2g", 0, 0, 0.0679], ["Al", "2h", "1/3", "2/3", 0.432], ["Te", "2g", 0, 0, 0.3643], ["Te", "2i", "2/3", "1/3", 0.1356]]}}, "notes_on_the_results": {"notes": ["Through its 3 Te, each Al shares corners with 6 Al (Al–Te–Al 99°).", "The strongest bonds, judged by their lengths, form layers, and the shortest contact between those is Te–Te at 4.28 Å.", "Another structure of this formula, one built by analogy with a form of GaTe, in space group C2/m, lies 1 meV per atom above the crystal, which counts as a tie, and has nearly the same volume.", "No moments survive from a start with parallel spins.", "The band gap is indirect, from Γ to a point near k = (0.5, 0, 0.33). The least direct gap lies at Γ. Here k is in the reciprocal axes of the conventional cell."]}, "run_times": {"relaxation_and_ground_state": ["The learned potential PET-MAD, first guess at the structure, which DFT may not use (8 atoms): 12 s on 4 vCPUs (AMD EPYC).", "r²SCAN+rVV10 single point, 2 runs (8 atoms): 5 s (50 k-points) and 12 s (72 k-points, spin-polarised) on 4 vCPUs.", "r²SCAN+rVV10 relaxation (8 atoms, 72 k-points, 7 steps): 18 s on 4 vCPUs (Intel Xeon).", "r²SCAN+rVV10 relaxation (8 atoms, 243 k-points, 5 steps): 10 s on 16 vCPUs (AMD EPYC).", "r²SCAN+rVV10 single point with band energies, 2 runs (8 atoms, 72 k-points): 12 s (bands at 28 k-points) and 14 s (bands at 47 k-points) on 4 vCPUs (Intel Xeon).", "r²SCAN+rVV10+SOC single point with band energies (8 atoms, 50 k-points, bands at 11 k-points): 7 s on 16 vCPUs (AMD EPYC).", "Together these used 9.4 vCPU-minutes."]}}